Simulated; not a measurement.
{"formula": "LaAu4Al8Si", "space_group": "P4mm", "property": "optical response and colour of a metal", "method": {"name": "r²SCAN", "program": "dft", "known_error": "In our tests on 21 metals, its reflectance near 633 nm missed the measured one by 4 percentage points in the median, but by 19 to 28 in copper, TiN and AuAl₂, and in an earlier test by 38 in VN."}, "notes": ["The spectrum is that of independent particles, without local fields or spin–orbit coupling. The free electrons' damping isn't calculated, but taken as 0.1 eV. The transitions between bands are smeared by 0.1 eV, and their lifetimes, which would smooth peaks and dips, are left out.", "A reflectance is a flat surface's at normal incidence, and the colour is that of its mirror reflection in daylight. They and ε are means over polarisations. The film is free-standing and has that mean ε, and the sunlight is AM1.5G. The sphere is far smaller than the wavelength, and a value for a range is a mean over photon energy. The dip is the lowest clear local minimum from 390 to 750 nm, and its place is only rough.", "r²SCAN puts the filled d bands of Au too high, so any transitions from them begin too low, in a true metal by some tenths of an eV. r²SCAN misplaces the f levels of La, so the transitions from or to them are unreliable.", "The lowest plasmon is taken as the first energy at which ε₁ rises through zero with an ε₂ under 2, or under 5 if that zero is sharp. The strongest peak of energy loss can lie far higher. Over 8 eV ε₁ often grazes zero, so the plasmon can be many eV wide, and another zero could have counted. Its energy hasn't been tested against measurement."], "values": {"unscreened_plasma_energy_of_free_electrons_eV": 4.26, "least_unscreened_plasma_energy_over_polarisations_eV": 2.44, "polarisation_of_plasmon_and_onset": "across c", "lowest_plasmon_eV": 14.81, "interband_onset_eV": null, "reflectance_percent": {"450 nm": 49, "550 nm": 44, "633 nm": 45, "650 nm": 46}, "permittivity_at_633_nm": {"ε1": 0.63, "ε2": 12}, "dip_in_reflectance": {"wavelength_nm": 580, "reflectance_percent": 42}, "interband_ε2": {"0.5 eV": 101, "0.75 eV": 58, "1 eV": 32, "1.25 eV": 20, "1.5 eV": 15, "2 eV": 12, "3 eV": 15, "5 eV": 7.1}, "colour_CIELAB": {"L*": 72, "a*": 1, "b*": -5, "C*": 5}, "sunlight_absorbed_by_an_opaque_piece_percent": 41, "daylight_through_a_10_nm_film_percent": 31, "width_of_hyperbolic_range_eV": 0.0, "absorption_of_a_small_sphere_in_water_um2_per_um3": {"400 to 700 nm": 15, "700 to 1350 nm": 6.9}, "mean_interband_ε2_from_800_to_2500_nm": 40}, "structure": {"cell": {"a": 4.289, "c": 14.256}, "sites": [["La", "1a", 0, 0, 0], ["Au", "1a", 0, 0, 0.2778], ["Au", "1a", 0, 0, 0.6961], ["Au", "1b", 0.5, 0.5, 0.4878], ["Au", "1b", 0.5, 0.5, 0.902], ["Al", "2c", 0.5, 0, 0.18], ["Al", "2c", 0.5, 0, 0.3839], ["Al", "2c", 0.5, 0, 0.593], ["Al", "2c", 0.5, 0, 0.8004], ["Si", "1b", 0.5, 0.5, 0.0746]], "relaxed_in": "r²SCAN", "starting_structure": "a calculated one, made by putting other elements into a structure from the Materials Project or the Crystallography Open Database and relaxing it with the learned potential PET-OMat"}, "ground_state": {"method": "r²SCAN", "program": "dft", "energy_above_hull_meV_per_atom": 12, "magnetic_order": "none"}, "notes_on_the_results": {"notes": ["The free electrons' plasma energy is 4.26 eV (4.9 across c and 2.4 along c). The plasmon is given for light polarised across c, where the crystal conducts best. That polarisation's ε₁ first rises through zero at 1.98 eV, but with an ε₂ of 11 that is too damped to count as a plasmon. The lowest zero that is sharp, or has little loss, is the plasmon at 14.81 eV.", "Up to 8 eV, the mean ε₂ of the transitions between bands has a local peak of 18 at 3.4 eV. For light polarised across c, the ε₂ of the transitions between bands is already over 1 at 0.3 eV, the lowest energy that is looked at, so no onset is given. A clear window, in which it stays under 1 just above the plasmon, is looked for only where the plasmon lies under 5 eV.", "At 633 nm, by axis, ε is −0.31 + 11i across c and 2.5 + 13i along c.", "Between 0.5 and 5 eV, a small sphere of it in water absorbs with its most prominent peak at 1.92 eV, where its cross-section for each volume is 16 μm² per μm³ and ε is −1.0 + 12i for the polarisation that absorbs most. By 5 eV that cross-section has risen further, to 69. The sphere's plasmon needs ε₁ near −3.5 and a small ε₂.", "From 0.3 eV, the lowest energy that is looked at, to 0.60 eV, ε₁ is negative for one polarisation and positive for another, and that is the widest of several such stretches. But to count as hyperbolic it has to be larger in size than ε₂ in both, and no such range is 0.05 eV wide. Within that stretch it comes nearest at 0.40 eV, where ε is −131 + 146i across c and 39 + 119i along c.", "The remaining notes are on the crystal's structure and ground state.", "The crystal lies 12 meV per atom above another structure of this formula, one built by analogy with a form of SmAu₄Al₈Si, in space group I4/mmm."]}, "run_times": {"this_property": ["r²SCAN single point with independent-particle optics (14 atoms, 294 k-points, 148 bands, k·p interpolation between the k-points): 1.9 min on 4 vCPUs (AMD EPYC)."]}}